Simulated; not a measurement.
{"material": "ScRh₃ on BeTe(110)", "family": "metallic compounds on III–V and II–VI semiconductors", "design": {"semiconductor": "BeTe", "face": "(110)", "contact": "ScRh3"}, "name": "ScRh₃ on BeTe(110)", "semiconductor": "BeTe", "semiconductor_face": "(110)", "contact": "ScRh3", "contact_structure": "relaxed from COD 2310176", "contact_space_group": "Pm-3m", "spin": "none, so any magnetic order is left out", "terminating_element": null, "segregated_element": null, "method": "Periodic cells of alternating semiconductor and contact, each with two interfaces and its own orientation of the contact, which takes the strain. The learned potential PET-MAD chose each cell's endings and arrangement. Our DFT code then relaxed all but the semiconductor's middle in r²SCAN (PAW, 480 eV). A barrier joins r²SCAN's Fermi level to the bulk's HSE06 band edges through the electrostatic potential in that middle, with spin–orbit coupling in the valence edge. It and the interface energy are means of the cell's two interfaces. The interface energy is against the bulk semiconductor and the strained contact, whose strain energy is the learned potential's, at the chemical potentials given, which are in the middle of any range that is left free, and against the pure element for any added atoms. That with no reservoir has each cell at the potentials that favour it least, of those that the two crystals allow. A relaxation has settled once its forces are under 0.12 eV/Å and the next step promises under 0.03 eV, or once they are under 0.35 eV/Å and two steps have gained under 0.03 eV.", "check_against_measurements": {"summary": "This method failed its comparison with measurements on such contacts. Against 47 published barriers of cleanly laid contacts on III–V crystals, nearly all pure metals and two on an antimony-covered face, it was 0.30 eV off (root mean square), and 0.19 eV too low on average. The difference between two contacts on one crystal was 0.22 eV off, which is worse than the 0.17 eV of predicting none, though the difference between two semiconductors under one metal did beat that. These compounds, the ordered alloys and interface energies are unchecked. So these values are this method's, and aren't known to be a real contact's.", "properties": {}}, "notes": ["every interface is clean and at 0 K; the search lets the outer 3 to 4 Å of each crystal mix, which for a reactive metal can take up most or all of the contact, as that may be only 11 Å thick", "the search is short and can miss the lowest arrangement, and the barriers have no image lowering or band bending", "the k-mesh is shifted to leave out the zone's centre, so states at a band's very edge aren't sampled; a negative barrier means that the Fermi level lies in the band, and its size is rough", "VASP supplied the band edges' small steps from the k-mesh to the true extrema, and the spin–orbit shift", "the comparison with measurements above has no II–VI crystal; in a separate one, electron barriers on ZnS, ZnTe and CdTe were nearly 0.4 eV too low"], "caution": "Some of these results are doubtful; see the notes after them.", "electron_barrier_eV": 1.73, "hole_barrier_eV": 0.68, "hse06_band_gap_eV": 2.41, "interface_energy_J_per_m2": -0.14, "interface_energy_with_no_reservoir_J_per_m2": 0.74, "values_are": "means over the cells", "cells_without_a_result": 0, "barrier_standard_error_eV": 0.22, "barrier_standard_error_is": "from these cells' scatter", "chemical_potentials_against_the_elements_eV": {"Be": -0.47, "Te": -0.47, "Sc": -1.31, "Rh": -0.44}, "cells": [{"contact_face": "(110)", "contact_strains_percent": [2.7, 2.7], "area_angstrom2": 45.3, "formula": "Be24Rh30Sc12Te28", "electron_barrier_eV": 1.51, "hole_barrier_eV": 0.9, "interface_energy_J_per_m2": -0.14, "k_mesh": [4, 4, 1], "largest_force_eV_per_angstrom": 0.088, "relaxation_settled": true, "thickest_mixed_layer_angstrom": 0.0, "contact_atoms": 42, "contact_atoms_over_3.6_angstrom_from_the_semiconductors": 28, "structure_from_the_learned_potential": {"lattice_angstrom": [[4.002, 5.66, 0.0], [-4.002, 5.66, 0.0], [1.98, 0.005, 41.516]], "species": ["Sc", "Rh", "Rh", "Sc", "Rh", "Rh", "Rh", "Rh", "Rh", "Sc", "Sc", "Te", "Te", "Te", "Te", "Be", "Be", "Te", "Te", "Be", "Be", "Be", "Be", "Te", "Te", "Te", "Te", "Be", "Be", "Te", "Te", "Be", "Be", "Te", "Te", "Be", "Be", "Te", "Te", "Be", "Be", "Te", "Te", "Be", "Be", "Te", "Te", "Be", "Be", "Te", "Te", "Be", "Be", "Te", "Te", "Be", "Be", "Be", "Be", "Te", "Te", "Te", "Te", "Sc", "Sc", "Rh", "Rh", "Rh", "Rh", "Rh", "Sc", "Rh", "Rh", "Sc", "Rh", "Rh", "Rh", "Rh", "Sc", "Sc", "Rh", "Rh", "Rh", "Rh", "Rh", "Rh", "Sc", "Sc", "Rh", "Rh", "Rh", "Rh", "Rh", "Rh"], "cartesian_positions_angstrom": [[0.009, 7.446, -17.74], [0.01, 10.268, -17.696], [0.011, 4.601, -17.701], [0.01, 1.782, -17.641], [-1.989, 5.966, -16.347], [2.007, 5.966, -16.348], [-1.979, 3.259, -16.321], [1.997, 3.26, -16.318], [0.01, 7.45, -15.147], [0.01, 10.295, -15.044], [0.009, 4.639, -15.042], [2.368, 7.415, -14.187], [-2.35, 7.416, -14.187], [0.006, 9.894, -12.045], [0.005, 4.346, -12.005], [2.044, 8.564, -11.892], [-2.035, 8.563, -11.894], [-2.014, 7.066, -10.0], [2.022, 7.065, -9.999], [0.004, 11.297, -10.014], [0.004, 5.698, -9.979], [-2.006, 8.493, -7.995], [2.009, 8.493, -7.994], [0.003, 9.896, -8.011], [0.002, 4.252, -8.006], [-2.001, 7.075, -6.004], [2.001, 7.075, -6.004], [-4.002, 5.66, -6.004], [0.0, 5.66, -6.004], [0.0, 9.905, -4.002], [0.0, 4.245, -4.002], [-2.001, 8.49, -4.002], [-2.001, 2.83, -4.002], [-2.001, 7.075, -2.001], [2.001, 7.075, -2.001], [0.0, 0.0, -2.001], [0.0, 5.66, -2.001], [0.0, 9.905, 0.0], [0.0, 4.245, 0.0], [2.001, 2.83, 0.0], [-2.001, 2.83, 0.0], [-2.001, 7.075, 2.001], [2.001, 7.075, 2.001], [-4.002, 5.66, 2.001], [0.0, 5.66, 2.001], [0.0, 9.905, 4.002], [0.0, 4.245, 4.002], [2.001, 2.83, 4.002], [-2.001, 2.83, 4.002], [-2.001, 7.075, 6.004], [2.001, 7.075, 6.004], [-4.002, 5.66, 6.004], [0.0, 5.66, 6.004], [0.01, 4.231, 8.001], [-0.015, 9.891, 8.001], [1.998, 8.521, 7.976], [-2.005, 8.471, 8.009], [0.032, 5.732, 9.888], [-0.039, 11.391, 9.89], [1.998, 7.17, 10.003], [-2.004, 7.068, 10.042], [-0.359, 10.25, 12.186], [0.35, 4.588, 12.187], [1.995, 7.474, 13.039], [-2.006, 7.464, 13.045], [-2.006, 4.622, 13.148], [-0.023, 0.433, 14.319], [0.008, 6.093, 14.32], [-0.005, 8.797, 14.347], [-0.008, 3.136, 14.347], [1.994, 4.615, 15.638], [-2.008, 7.44, 15.699], [1.993, 7.434, 15.699], [-2.009, 4.618, 15.74], [0.009, 3.2, 17.044], [-0.026, 8.86, 17.045], [0.008, 6.016, 17.038], [-0.024, 0.356, 17.037], [1.992, 7.445, 18.4], [-2.01, 7.438, 18.407], [-2.009, 4.608, 18.418], [1.994, 4.61, 18.383], [-0.009, 0.364, 19.756], [-0.01, 6.025, 19.756], [-0.006, 3.192, 19.759], [-0.013, 8.852, 19.759], [1.991, 4.615, 21.106], [-2.012, 4.608, 21.116], [1.992, 7.441, 21.098], [-2.011, 7.438, 21.131], [-0.03, 8.848, 22.478], [0.007, 3.188, 22.477], [0.003, 0.368, 22.471], [-0.026, 6.027, 22.471]]}, "structure_relaxed_in_r2scan": {"lattice_angstrom": [[4.002, 5.66, 0.0], [-4.002, 5.66, 0.0], [1.985, -0.004, 41.488]], "species": ["Sc", "Rh", "Rh", "Sc", "Rh", "Rh", "Rh", "Rh", "Rh", "Sc", "Sc", "Te", "Te", "Te", "Te", "Be", "Be", "Te", "Te", "Be", "Be", "Be", "Be", "Te", "Te", "Te", "Te", "Be", "Be", "Te", "Te", "Be", "Be", "Te", "Te", "Be", "Be", "Te", "Te", "Be", "Be", "Te", "Te", "Be", "Be", "Te", "Te", "Be", "Be", "Te", "Te", "Be", "Be", "Te", "Te", "Be", "Be", "Be", "Be", "Te", "Te", "Te", "Te", "Sc", "Sc", "Rh", "Rh", "Rh", "Rh", "Rh", "Sc", "Rh", "Rh", "Sc", "Rh", "Rh", "Rh", "Rh", "Sc", "Sc", "Rh", "Rh", "Rh", "Rh", "Rh", "Rh", "Sc", "Sc", "Rh", "Rh", "Rh", "Rh", "Rh", "Rh"], "cartesian_positions_angstrom": [[0.009, 7.457, -17.748], [0.009, 10.28, -17.671], [0.01, 4.609, -17.688], [0.009, 1.797, -17.636], [-1.969, 5.988, -16.339], [1.988, 5.988, -16.34], [-2.0, 3.242, -16.301], [2.019, 3.242, -16.301], [0.009, 7.46, -15.154], [0.009, 10.34, -15.054], [0.009, 4.642, -15.049], [2.35, 7.411, -14.155], [-2.332, 7.411, -14.155], [0.005, 9.884, -12.03], [0.005, 4.325, -11.983], [2.038, 8.556, -11.89], [-2.029, 8.556, -11.89], [-2.013, 7.063, -9.992], [2.02, 7.063, -9.992], [0.004, 11.302, -10.021], [0.003, 5.696, -9.981], [-2.004, 8.489, -8.001], [2.008, 8.489, -8.001], [0.002, 9.899, -8.008], [0.002, 4.25, -7.999], [-2.001, 7.075, -6.004], [2.001, 7.075, -6.004], [-4.002, 5.66, -6.004], [0.0, 5.66, -6.004], [0.0, 9.905, -4.002], [0.0, 4.245, -4.002], [-2.001, 8.49, -4.002], [-2.001, 2.83, -4.002], [-2.001, 7.075, -2.001], [2.001, 7.075, -2.001], [0.0, 0.0, -2.001], [0.0, 5.66, -2.001], [0.0, 9.905, 0.0], [0.0, 4.245, 0.0], [2.001, 2.83, 0.0], [-2.001, 2.83, 0.0], [-2.001, 7.075, 2.001], [2.001, 7.075, 2.001], [-4.002, 5.66, 2.001], [0.0, 5.66, 2.001], [0.0, 9.905, 4.002], [0.0, 4.245, 4.002], [2.001, 2.83, 4.002], [-2.001, 2.83, 4.002], [-2.001, 7.075, 6.004], [2.001, 7.075, 6.004], [-4.002, 5.66, 6.004], [0.0, 5.66, 6.004], [0.011, 4.232, 7.993], [-0.014, 9.892, 7.993], [2.0, 8.522, 7.984], [-2.003, 8.473, 8.021], [0.029, 5.724, 9.895], [-0.032, 11.384, 9.895], [2.0, 7.152, 9.988], [-2.002, 7.057, 10.034], [-0.343, 10.238, 12.163], [0.336, 4.578, 12.164], [1.997, 7.469, 13.055], [-2.006, 7.507, 13.062], [-2.005, 4.628, 13.162], [0.006, 0.41, 14.312], [-0.016, 6.07, 14.312], [0.018, 8.815, 14.346], [-0.027, 3.155, 14.346], [1.996, 4.623, 15.643], [-2.006, 7.447, 15.684], [1.996, 7.438, 15.692], [-2.006, 4.626, 15.757], [0.006, 3.224, 17.044], [-0.017, 8.885, 17.044], [0.012, 6.012, 17.036], [-0.023, 0.352, 17.036], [1.995, 7.442, 18.379], [-2.007, 7.442, 18.394], [-2.006, 4.599, 18.432], [1.996, 4.619, 18.368], [-0.004, 0.359, 19.746], [-0.008, 6.019, 19.746], [-0.012, 3.189, 19.752], [-0.001, 8.849, 19.752], [1.995, 4.612, 21.096], [-2.008, 4.609, 21.126], [1.996, 7.447, 21.066], [-2.007, 7.428, 21.129], [-0.024, 8.842, 22.46], [0.011, 3.182, 22.46], [0.006, 0.395, 22.455], [-0.019, 6.055, 22.455]]}}, {"contact_face": "(110)", "contact_strains_percent": [2.7, 2.7], "area_angstrom2": 68.0, "formula": "Be35Rh48Sc20Te41", "electron_barrier_eV": 1.95, "hole_barrier_eV": 0.46, "interface_energy_J_per_m2": -0.14, "rough_electron_barriers_at_the_semiconductors_upper_and_lower_faces_from_the_field_in_its_middle_eV": [1.72, 2.18], "k_mesh": [4, 4, 1], "largest_force_eV_per_angstrom": 0.093, "relaxation_settled": true, "thickest_mixed_layer_angstrom": 2.0, "contact_atoms": 68, "contact_atoms_over_3.6_angstrom_from_the_semiconductors": 43, "structure_from_the_learned_potential": {"lattice_angstrom": [[4.002, 5.66, 0.0], [-8.005, 5.66, 0.0], [-2.538, 0.342, 43.019]], "species": ["Sc", "Rh", "Sc", "Rh", "Rh", "Sc", "Rh", "Rh", "Rh", "Rh", "Rh", "Rh", "Sc", "Rh", "Sc", "Sc", "Rh", "Rh", "Te", "Te", "Te", "Te", "Sc", "Te", "Te", "Te", "Be", "Be", "Be", "Be", "Be", "Be", "Te", "Te", "Te", "Te", "Te", "Te", "Be", "Be", "Be", "Te", "Te", "Te", "Be", "Be", "Be", "Te", "Te", "Te", "Be", "Be", "Be", "Te", "Te", "Te", "Be", "Be", "Be", "Te", "Te", "Te", "Be", "Be", "Be", "Te", "Te", "Te", "Be", "Be", "Be", "Te", "Te", "Te", "Be", "Be", "Be", "Te", "Te", "Te", "Be", "Be", "Be", "Be", "Be", "Te", "Be", "Te", "Te", "Te", "Sc", "Te", "Te", "Te", "Be", "Be", "Rh", "Rh", "Sc", "Rh", "Sc", "Sc", "Rh", "Rh", "Rh", "Rh", "Rh", "Rh", "Sc", "Rh", "Rh", "Sc", "Rh", "Sc", "Rh", "Rh", "Rh", "Rh", "Rh", "Rh", "Sc", "Sc", "Sc", "Rh", "Rh", "Rh", "Rh", "Rh", "Rh", "Rh", "Rh", "Rh", "Sc", "Sc", "Sc", "Rh", "Rh", "Rh", "Rh", "Rh", "Rh", "Rh", "Rh", "Rh"], "cartesian_positions_angstrom": [[-5.301, 8.008, -17.517], [0.009, 1.401, -17.399], [-3.971, 4.274, -17.455], [-2.642, 8.966, -17.407], [-1.302, 5.221, -17.416], [1.348, 6.158, -17.32], [3.42, 4.716, -16.123], [0.666, 3.732, -16.13], [-0.725, 7.561, -16.09], [-1.898, 2.904, -16.082], [-5.984, 5.684, -16.067], [-3.284, 6.644, -16.071], [-0.034, 1.386, -14.717], [-4.002, 4.228, -14.811], [-1.184, 5.193, -14.717], [-2.635, 9.053, -14.688], [-5.399, 8.101, -14.855], [1.795, 4.918, -14.075], [0.885, 7.505, -14.029], [-3.84, 6.408, -13.456], [-0.12, 4.211, -12.16], [-3.872, 10.733, -12.45], [-5.656, 8.53, -12.394], [-1.977, 7.168, -10.143], [1.948, 7.174, -10.109], [-5.973, 7.087, -9.886], [-0.092, 0.157, -9.998], [0.002, 5.698, -10.046], [-3.891, 6.0, -9.486], [-2.022, 8.459, -8.067], [-1.974, 2.771, -8.05], [-6.016, 8.567, -7.949], [-0.02, 4.263, -8.028], [-4.001, 9.936, -8.055], [-3.983, 4.191, -7.973], [-2.001, 7.075, -6.004], [-6.004, 7.075, -6.004], [-2.001, 1.415, -6.004], [-4.002, 5.66, -6.004], [-8.005, 5.66, -6.004], [0.0, 5.66, -6.004], [-4.002, 4.245, -4.002], [-4.002, 9.905, -4.002], [0.0, 4.245, -4.002], [-2.001, 8.49, -4.002], [-6.004, 8.49, -4.002], [-2.001, 2.83, -4.002], [-2.001, 7.075, -2.001], [-6.004, 7.075, -2.001], [-2.001, 1.415, -2.001], [-4.002, 5.66, -2.001], [-8.005, 5.66, -2.001], [0.0, 5.66, -2.001], [-4.002, 4.245, 0.0], [-4.002, 9.905, 0.0], [0.0, 4.245, 0.0], [-2.001, 8.49, 0.0], [-6.004, 8.49, 0.0], [-2.001, 2.83, 0.0], [-2.001, 7.075, 2.001], [-6.004, 7.075, 2.001], [-2.001, 1.415, 2.001], [-4.002, 5.66, 2.001], [-8.005, 5.66, 2.001], [0.0, 5.66, 2.001], [-4.002, 4.245, 4.002], [-4.002, 9.905, 4.002], [0.0, 4.245, 4.002], [-2.001, 8.49, 4.002], [-6.004, 8.49, 4.002], [-2.001, 2.83, 4.002], [-2.001, 7.075, 6.004], [-6.004, 7.075, 6.004], [-2.001, 1.415, 6.004], [-4.002, 5.66, 6.004], [-8.005, 5.66, 6.004], [0.0, 5.66, 6.004], [-0.011, 4.197, 7.975], [-3.983, 9.868, 8.0], [-4.018, 4.302, 8.077], [-2.063, 2.876, 7.955], [-1.956, 8.478, 8.027], [-6.011, 8.45, 8.042], [0.113, 0.333, 9.549], [-0.067, 5.62, 9.903], [1.998, 7.048, 9.902], [-4.045, 5.772, 10.106], [-1.959, 7.13, 10.059], [-6.005, 7.237, 10.144], [-0.417, 4.587, 12.206], [0.456, 7.409, 12.269], [-4.531, 4.477, 12.288], [3.389, 5.965, 13.3], [-3.603, 7.87, 13.445], [1.191, 5.134, 13.912], [-3.086, 3.714, 14.23], [1.43, 7.317, 14.664], [-3.932, 5.661, 14.677], [0.14, 2.777, 14.781], [-5.211, 9.378, 14.792], [-2.374, 10.27, 14.812], [-1.231, 6.34, 14.851], [-0.481, 8.78, 16.069], [-1.857, 4.096, 16.098], [3.56, 6.04, 16.094], [-3.122, 7.909, 16.118], [-5.841, 7.054, 16.116], [0.772, 5.035, 16.151], [-3.846, 5.528, 17.432], [-2.484, 10.262, 17.449], [0.141, 2.706, 17.461], [1.486, 7.414, 17.46], [-1.196, 6.48, 17.496], [-5.165, 9.355, 17.467], [0.804, 5.075, 18.847], [-0.512, 8.839, 18.801], [-5.844, 6.97, 18.783], [3.48, 6.015, 18.793], [-1.844, 4.126, 18.828], [-3.196, 7.901, 18.808], [-1.191, 6.496, 20.2], [-2.522, 10.263, 20.159], [0.149, 2.706, 20.168], [1.489, 7.426, 20.174], [-3.854, 5.543, 20.157], [-5.184, 9.318, 20.182], [-1.857, 4.13, 21.526], [-3.191, 7.902, 21.536], [3.482, 6.008, 21.538], [0.822, 5.074, 21.544], [-0.521, 8.85, 21.518], [-5.858, 6.954, 21.501], [-3.858, 5.547, 22.875], [-5.188, 9.311, 22.889], [1.478, 7.438, 22.884], [-1.187, 6.492, 22.921], [-2.517, 10.261, 22.865], [0.151, 2.704, 22.855], [-0.517, 8.836, 24.244], [-5.844, 6.957, 24.235], [0.788, 5.078, 24.234], [-1.849, 4.153, 24.233], [-3.163, 7.902, 24.245], [3.468, 6.001, 24.254]]}, "structure_relaxed_in_r2scan": {"lattice_angstrom": [[4.002, 5.66, 0.0], [-8.005, 5.66, 0.0], [-2.533, 0.351, 43.006]], "species": ["Sc", "Rh", "Sc", "Rh", "Rh", "Sc", "Rh", "Rh", "Rh", "Rh", "Rh", "Rh", "Sc", "Rh", "Sc", "Sc", "Rh", "Rh", "Te", "Te", "Te", "Te", "Sc", "Te", "Te", "Te", "Be", "Be", "Be", "Be", "Be", "Be", "Te", "Te", "Te", "Te", "Te", "Te", "Be", "Be", "Be", "Te", "Te", "Te", "Be", "Be", "Be", "Te", "Te", "Te", "Be", "Be", "Be", "Te", "Te", "Te", "Be", "Be", "Be", "Te", "Te", "Te", "Be", "Be", "Be", "Te", "Te", "Te", "Be", "Be", "Be", "Te", "Te", "Te", "Be", "Be", "Be", "Te", "Te", "Te", "Be", "Be", "Be", "Be", "Be", "Te", "Be", "Te", "Te", "Te", "Sc", "Te", "Te", "Te", "Be", "Be", "Rh", "Rh", "Sc", "Rh", "Sc", "Sc", "Rh", "Rh", "Rh", "Rh", "Rh", "Rh", "Sc", "Rh", "Rh", "Sc", "Rh", "Sc", "Rh", "Rh", "Rh", "Rh", "Rh", "Rh", "Sc", "Sc", "Sc", "Rh", "Rh", "Rh", "Rh", "Rh", "Rh", "Rh", "Rh", "Rh", "Sc", "Sc", "Sc", "Rh", "Rh", "Rh", "Rh", "Rh", "Rh", "Rh", "Rh", "Rh"], "cartesian_positions_angstrom": [[-5.301, 7.975, -17.525], [-0.008, 1.37, -17.394], [-3.982, 4.293, -17.451], [-2.648, 8.958, -17.434], [-1.292, 5.215, -17.401], [1.342, 6.13, -17.276], [3.404, 4.664, -16.128], [0.649, 3.7, -16.123], [-0.741, 7.582, -16.114], [-1.921, 2.908, -16.099], [-5.991, 5.673, -16.043], [-3.294, 6.642, -16.052], [-0.045, 1.335, -14.753], [-4.001, 4.239, -14.807], [-1.159, 5.171, -14.723], [-2.666, 9.052, -14.716], [-5.412, 8.063, -14.846], [1.781, 4.91, -14.098], [0.874, 7.497, -14.07], [-3.825, 6.397, -13.44], [-0.093, 4.24, -12.128], [-3.868, 10.752, -12.453], [-5.642, 8.554, -12.399], [-1.963, 7.164, -10.107], [1.957, 7.177, -10.086], [-5.968, 7.093, -9.898], [-0.077, 0.167, -9.972], [0.018, 5.72, -10.006], [-3.894, 5.995, -9.486], [-2.014, 8.467, -8.046], [-1.972, 2.784, -8.035], [-6.009, 8.563, -7.943], [-0.011, 4.259, -8.022], [-3.995, 9.932, -8.05], [-3.984, 4.195, -7.968], [-2.001, 7.075, -6.004], [-6.004, 7.075, -6.004], [-2.001, 1.415, -6.004], [-4.002, 5.66, -6.004], [-8.005, 5.66, -6.004], [0.0, 5.66, -6.004], [-4.002, 4.245, -4.002], [-4.002, 9.905, -4.002], [0.0, 4.245, -4.002], [-2.001, 8.49, -4.002], [-6.004, 8.49, -4.002], [-2.001, 2.83, -4.002], [-2.001, 7.075, -2.001], [-6.004, 7.075, -2.001], [-2.001, 1.415, -2.001], [-4.002, 5.66, -2.001], [-8.005, 5.66, -2.001], [0.0, 5.66, -2.001], [-4.002, 4.245, 0.0], [-4.002, 9.905, 0.0], [0.0, 4.245, 0.0], [-2.001, 8.49, 0.0], [-6.004, 8.49, 0.0], [-2.001, 2.83, 0.0], [-2.001, 7.075, 2.001], [-6.004, 7.075, 2.001], [-2.001, 1.415, 2.001], [-4.002, 5.66, 2.001], [-8.005, 5.66, 2.001], [0.0, 5.66, 2.001], [-4.002, 4.245, 4.002], [-4.002, 9.905, 4.002], [0.0, 4.245, 4.002], [-2.001, 8.49, 4.002], [-6.004, 8.49, 4.002], [-2.001, 2.83, 4.002], [-2.001, 7.075, 6.004], [-6.004, 7.075, 6.004], [-2.001, 1.415, 6.004], [-4.002, 5.66, 6.004], [-8.005, 5.66, 6.004], [0.0, 5.66, 6.004], [0.001, 4.205, 7.979], [-3.976, 9.864, 7.995], [-4.007, 4.299, 8.068], [-2.046, 2.882, 7.943], [-1.946, 8.475, 8.022], [-6.004, 8.454, 8.032], [0.123, 0.325, 9.55], [-0.032, 5.645, 9.889], [2.017, 7.064, 9.885], [-4.022, 5.778, 10.079], [-1.939, 7.129, 10.049], [-5.986, 7.23, 10.132], [-0.383, 4.606, 12.204], [0.488, 7.395, 12.263], [-4.494, 4.471, 12.272], [3.416, 5.991, 13.305], [-3.65, 7.875, 13.434], [1.216, 5.14, 13.929], [-3.204, 3.648, 14.299], [1.452, 7.303, 14.675], [-3.922, 5.672, 14.645], [0.155, 2.782, 14.814], [-5.189, 9.413, 14.802], [-2.372, 10.264, 14.836], [-1.236, 6.329, 14.875], [-0.515, 8.768, 16.108], [-1.872, 4.069, 16.103], [3.547, 6.031, 16.123], [-3.129, 7.903, 16.116], [-5.831, 7.038, 16.099], [0.75, 5.039, 16.145], [-3.866, 5.523, 17.413], [-2.504, 10.26, 17.444], [0.128, 2.685, 17.468], [1.465, 7.405, 17.454], [-1.21, 6.46, 17.496], [-5.184, 9.341, 17.46], [0.804, 5.078, 18.867], [-0.51, 8.854, 18.817], [-5.847, 6.973, 18.786], [3.443, 6.006, 18.818], [-1.873, 4.113, 18.828], [-3.227, 7.879, 18.811], [-1.192, 6.493, 20.189], [-2.529, 10.255, 20.145], [0.142, 2.709, 20.161], [1.483, 7.432, 20.188], [-3.862, 5.55, 20.155], [-5.189, 9.304, 20.183], [-1.874, 4.126, 21.525], [-3.19, 7.896, 21.537], [3.478, 6.012, 21.532], [0.84, 5.076, 21.548], [-0.52, 8.847, 21.52], [-5.867, 6.943, 21.5], [-3.859, 5.532, 22.877], [-5.186, 9.303, 22.883], [1.472, 7.441, 22.898], [-1.198, 6.485, 22.915], [-2.524, 10.258, 22.857], [0.14, 2.716, 22.842], [-0.549, 8.827, 24.236], [-5.856, 6.949, 24.203], [0.773, 5.065, 24.231], [-1.83, 4.158, 24.229], [-3.155, 7.883, 24.241], [3.468, 6.006, 24.23]]}}], "notes_on_the_results": {"notes": ["in cells 1 and 2 the two interfaces together are rich in the semiconductor's anions, as the search could choose among a face's endings and add atoms; a real contact with fewer to draw on could have another barrier", "in 1 of its 2 cells the two crystals have mixed, so the interface isn't abrupt: the barrier there is that of the mixed layer found, and not of the contact's own crystal and face, and the interface energy includes the heat of that reaction, as far as this thin cell and short search let it go", "the search could add or remove atoms at the chemical potentials given, as if from a reservoir, and the interface energy includes what that gained; had the two crystals been their only source, with pure elements left over, the same cells would give 0.74 J/m², or less if those elements reacted in turn"]}, "run_times": ["structure search with the learned potential PET-MAD, 4 runs (94 to 196 atoms): 556 to 1,542 s each on 16 vCPUs (AMD EPYC).", "r²SCAN relaxation in our DFT code, 2 runs (94 to 144 atoms): 55 to 134 s each on 16 vCPUs (AMD EPYC).", "r²SCAN single point in our DFT code (94 atoms): 303 s on 16 vCPUs (AMD EPYC).", "r²SCAN single point in our DFT code (144 atoms): 269 s on 16 vCPUs (AMD EPYC)."]}